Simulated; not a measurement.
{"formula": "GeSe2", "space_group": "I-42d", "property": "a dopant's or impurity's charge states, levels and formation energy", "of": {"defect": "interstitial Al"}, "series": ["Guests between the atoms in GeSe2 (I-42d)", "Al between the atoms in different crystals"], "results": {"r²SCAN+rVV10": {"method": {"name": "r²SCAN+rVV10 supercell at one k-point, searched from several starting structures in PBEsol, corrected for its size, and set against HSE06's band edges", "program": "VASP 6.6.1 for the supercells and the alignment of the band edges, and our DFT code for the host's permittivities, gap in HSE06 and competing phases, with our own scripts for the search, the relaxations and the size correction", "known_error": "As it's run here, against 10 measured levels of interstitials (all in Si or Ge), this method was 0.08 eV off on average, or 7% of the gap (18% at worst), where guessing mid-gap is 27% off. Any that it didn't find in the gap (2) count as at its edge. That passed our mark. The tests of the method as it's run here weren't blind: the calculation, and our rules for which values count, were refined after results on those cases had been seen, though nothing was fitted to them. Formation energies were checked only for 8 interstitial 3d metals in Si, and were 0.43 eV (16%) from measured ones on average, and mostly too low.", "formation_energies": "They are VASP's, and aren't shifted to our DFT code's, since no repeat in that code gave one. Only one of the host's elements is set by our DFT code's formation energy of the host. VASP's PAW files here are lighter, and on 247 binary compounds such files' formation energies differed from our DFT code's by 2% on average, but by up to 0.6 eV an ion in oxides."}, "values": {"stable_charges": null, "transition_levels": null, "formation_energy_with_fermi_level_at_valence_band_top_eV": null, "formation_energy_with_fermi_level_in_mid_gap_eV": null}}, "HSE06": {"method": {"name": "HSE06 supercell at one k-point, with the atoms relaxed from where r²SCAN+rVV10 left them after a search in PBEsol, and corrected for its size", "program": "Our DFT code, after the semilocal runs in VASP 6.6.1, with our own scripts for the search, the relaxations and the size correction", "known_error": "As it's run here, against 9 measured levels of interstitials (all in Si or Ge), this method was 0.13 eV off on average, or 12% of the gap (28% at worst), where guessing mid-gap is 26% off. Any that it didn't find in the gap (2) count as at its edge. That missed our pass mark, since it lacked over a fifth of the levels. It gave no value for 1 more. The tests of the method as it's run here weren't blind: the calculation, and our rules for which values count, were refined after results on those cases had been seen, though nothing was fitted to them."}, "values": {"stable_charges": null, "transition_levels": null}}, "DD-RSH-CAM": {"method": {"name": "DD-RSH-CAM supercell at one k-point, with the atoms relaxed from where r²SCAN+rVV10 left them after a search in PBEsol, and corrected for its size", "program": "Our DFT code, after the semilocal runs in VASP 6.6.1, with our own scripts for the search, the relaxations and the size correction", "known_error": "As it's run here, against 9 measured levels of interstitials (all in Si or Ge), this method was 0.23 eV off on average, or 20% of the gap (54% at worst), and mostly too high, where guessing mid-gap is 26% off. Any that it didn't find in the gap (2) count as at its edge. That missed our pass mark, since it lacked over a fifth of the levels. It gave no value for 1 more. The tests of the method as it's run here weren't blind: the calculation, and our rules for which values count, were refined after results on those cases had been seen, though nothing was fitted to them."}, "values": {"stable_charges": null, "transition_levels": null}}}, "explaining_quantities": {"about": "These are for the first supercell, and the charges that came out stable, except those whose energy is only an estimate. Each functional relaxes from the last one's structure, and stops once it's predicted to gain under 8 meV more (16 in r²SCAN, after its first step), so distances may be a few hundredths of an Å off its own minimum, or still the last one's. One k-point can split bonds that should be equal, by as much as 6% for a soft centre in a narrow gap, and so a splitting of that size doesn't show a real distortion. A guest's move off its site may be false too. Orbitals are Kohn–Sham ones at the supercell's one k-point, which misses the band edges, and count from that functional's own valence-band top with no correction for the cell's charge, so they aren't transition levels. The nearest atoms needn't all be bonded.", "host_band_edges_on_r²SCAN+rVV10's_structure_with_the_mean_potentials_aligned": {"r²SCAN+rVV10": {"valence_band_top_eV": 0.0, "conduction_band_bottom_eV": 1.8}, "HSE06": {"valence_band_top_eV": -0.28, "conduction_band_bottom_eV": 2.09}}, "r²SCAN+rVV10": {"moments_and_shares": "within VASP's atomic spheres", "by_charge": {"+3": {"is_settled": false, "nearest_atoms_Å": {"Se": [2.46, 2.46, 2.46, 2.46]}, "largest_move_of_a_host_atom_Å": 0.16, "the_cell's_moment_μB": 0, "highest_filled_orbital": {"eV": -0.2, "percent_on_the_guest": 0}, "lowest_empty_orbital": {"eV": 1.7, "percent_on_the_guest": 3}}, "+2": {"is_settled": false, "nearest_atoms_Å": {"Se": [2.4, 2.42, 2.46, 2.47]}, "largest_move_of_a_host_atom_Å": 0.33, "the_cell's_moment_μB": 1, "moment_on_the_guest_μB": 0.03, "highest_filled_orbital": {"eV": 0.98, "percent_on_the_guest": 4}, "lowest_empty_orbital": {"eV": 1.4, "percent_on_the_guest": 3}}, "0": {"is_settled": false, "nearest_atoms_Å": {"Se": [2.43, 2.44, 2.61, 2.68]}, "largest_move_of_a_host_atom_Å": 0.88, "the_cell's_moment_μB": 1, "moment_on_the_guest_μB": 0.0, "highest_filled_orbital": {"eV": 0.69, "percent_on_the_guest": 0}, "lowest_empty_orbital": {"eV": 1.2, "percent_on_the_guest": 0}}, "-1": {"is_settled": false, "nearest_atoms_Å": {"Se": [2.29, 2.33, 2.42, 2.48]}, "largest_move_of_a_host_atom_Å": 1.69, "the_cell's_moment_μB": 0, "highest_filled_orbital": {"eV": 0.73, "percent_on_the_guest": 0}, "lowest_empty_orbital": {"eV": 1.66, "percent_on_the_guest": 3}}, "-2": {"is_settled": false, "nearest_atoms_Å": {"Se": [2.32, 2.34, 2.34, 2.49]}, "largest_move_of_a_host_atom_Å": 1.91, "the_cell's_moment_μB": 1, "moment_on_the_guest_μB": 0.0, "highest_filled_orbital": {"eV": 1.09, "percent_on_the_guest": 0}, "lowest_empty_orbital": {"eV": 1.53, "percent_on_the_guest": 0}}, "-3": {"is_settled": false, "nearest_atoms_Å": {"Se": [2.31, 2.32, 2.36, 2.47]}, "largest_move_of_a_host_atom_Å": 1.84, "the_cell's_moment_μB": 0, "highest_filled_orbital": {"eV": 0.77, "percent_on_the_guest": 1}, "lowest_empty_orbital": {"eV": 1.77, "percent_on_the_guest": 2}}}}, "HSE06": {"moments_and_shares": "Hirshfeld's and Voronoi's, in our DFT code", "by_charge": {"+3": {"is_settled": false, "nearest_atoms_Å": {"Se": [2.45, 2.45, 2.45, 2.46]}, "largest_move_of_a_host_atom_Å": 0.17, "the_cell's_moment_μB": 0, "highest_filled_orbital": {"eV": -0.23, "percent_on_the_guest": 0}, "lowest_empty_orbital": {"eV": 2.31, "percent_on_the_guest": 8}}, "+2": {"is_settled": false, "nearest_atoms_Å": {"Se": [2.36, 2.44, 2.46, 2.47]}, "largest_move_of_a_host_atom_Å": 0.43, "the_cell's_moment_μB": 1, "moment_on_the_guest_μB": 0.06, "highest_filled_orbital": {"eV": 1.09, "percent_on_the_guest": 6}, "lowest_empty_orbital": {"eV": 1.95, "percent_on_the_guest": 6}}, "+1": {"is_settled": false, "nearest_atoms_Å": {"Se": [2.41, 2.43, 2.55, 2.57, 2.7], "Ge": [3.0]}, "largest_move_of_a_host_atom_Å": 0.82, "the_cell's_moment_μB": 0, "highest_filled_orbital": {"eV": 0.51, "percent_on_the_guest": 4}, "lowest_empty_orbital": {"eV": 2.26, "percent_on_the_guest": 6}}, "0": {"is_settled": false, "nearest_atoms_Å": {"Se": [2.38, 2.43, 2.45, 2.59, 2.71]}, "largest_move_of_a_host_atom_Å": 0.93, "the_cell's_moment_μB": 1, "moment_on_the_guest_μB": 0.01, "highest_filled_orbital": {"eV": 0.87, "percent_on_the_guest": 1}, "lowest_empty_orbital": {"eV": 1.8, "percent_on_the_guest": 1}}, "-1": {"is_settled": false, "nearest_atoms_Å": {"Se": [2.28, 2.32, 2.43, 2.5]}, "largest_move_of_a_host_atom_Å": 1.71, "the_cell's_moment_μB": 0, "highest_filled_orbital": {"eV": 0.84, "percent_on_the_guest": 2}, "lowest_empty_orbital": {"eV": 2.3, "percent_on_the_guest": 6}}, "-2": {"is_settled": false, "nearest_atoms_Å": {"Se": [2.31, 2.32, 2.34, 2.5]}, "largest_move_of_a_host_atom_Å": 1.9, "the_cell's_moment_μB": 1, "moment_on_the_guest_μB": 0.01, "highest_filled_orbital": {"eV": 1.32, "percent_on_the_guest": 1}, "lowest_empty_orbital": {"eV": 2.17, "percent_on_the_guest": 2}}, "-3": {"is_settled": false, "nearest_atoms_Å": {"Se": [2.3, 2.31, 2.36, 2.51]}, "largest_move_of_a_host_atom_Å": 1.87, "the_cell's_moment_μB": 0, "highest_filled_orbital": {"eV": 0.95, "percent_on_the_guest": 1}, "lowest_empty_orbital": {"eV": 2.4, "percent_on_the_guest": 4}}}}, "DD-RSH-CAM": {"moments_and_shares": "Hirshfeld's and Voronoi's, in our DFT code", "by_charge": {"+3": {"is_settled": false, "nearest_atoms_Å": {"Se": [2.45, 2.45, 2.45, 2.46]}, "largest_move_of_a_host_atom_Å": 0.17, "the_cell's_moment_μB": 0, "highest_filled_orbital": {"eV": -0.23, "percent_on_the_guest": 0}, "lowest_empty_orbital": {"eV": 2.72, "percent_on_the_guest": 9}}, "+2": {"is_settled": false, "nearest_atoms_Å": {"Se": [2.37, 2.44, 2.46, 2.48]}, "largest_move_of_a_host_atom_Å": 0.43, "the_cell's_moment_μB": 1, "moment_on_the_guest_μB": 0.07, "highest_filled_orbital": {"eV": 1.2, "percent_on_the_guest": 7}, "lowest_empty_orbital": {"eV": 2.37, "percent_on_the_guest": 7}}, "+1": {"is_settled": false, "nearest_atoms_Å": {"Se": [2.41, 2.43, 2.55, 2.57, 2.7], "Ge": [3.0]}, "largest_move_of_a_host_atom_Å": 0.82, "the_cell's_moment_μB": 0, "highest_filled_orbital": {"eV": 0.59, "percent_on_the_guest": 4}, "lowest_empty_orbital": {"eV": 2.66, "percent_on_the_guest": 8}}, "0": {"is_settled": false, "nearest_atoms_Å": {"Se": [2.38, 2.43, 2.44, 2.59, 2.71]}, "largest_move_of_a_host_atom_Å": 0.93, "the_cell's_moment_μB": 1, "moment_on_the_guest_μB": 0.01, "highest_filled_orbital": {"eV": 0.95, "percent_on_the_guest": 1}, "lowest_empty_orbital": {"eV": 2.23, "percent_on_the_guest": 1}}, "-1": {"is_settled": false, "nearest_atoms_Å": {"Se": [2.28, 2.32, 2.43, 2.49]}, "largest_move_of_a_host_atom_Å": 1.71, "the_cell's_moment_μB": 0, "highest_filled_orbital": {"eV": 0.9, "percent_on_the_guest": 2}, "lowest_empty_orbital": {"eV": 2.72, "percent_on_the_guest": 7}}, "-2": {"is_settled": false, "nearest_atoms_Å": {"Se": [2.31, 2.31, 2.34, 2.5]}, "largest_move_of_a_host_atom_Å": 1.9, "the_cell's_moment_μB": 1, "moment_on_the_guest_μB": 0.01, "highest_filled_orbital": {"eV": 1.41, "percent_on_the_guest": 1}, "lowest_empty_orbital": {"eV": 2.59, "percent_on_the_guest": 2}}, "-3": {"is_settled": false, "nearest_atoms_Å": {"Se": [2.3, 2.3, 2.36, 2.5]}, "largest_move_of_a_host_atom_Å": 1.86, "the_cell's_moment_μB": 0, "highest_filled_orbital": {"eV": 1.04, "percent_on_the_guest": 2}, "lowest_empty_orbital": {"eV": 2.82, "percent_on_the_guest": 4}}}}}, "structure": {"host": {"relaxed_in": "r²SCAN+rVV10", "relaxed_by": "our DFT code", "cell": {"a": 5.793, "c": 9.642}, "sites": [["Ge", "4a", 0, 0, 0], ["Se", "8d", 0.2477, 0.25, 0.125]], "starting_structure": "a calculated one from the Materials Project"}, "defect_in_r²SCAN+rVV10": {"supercell_vectors_Å": [[-11.586, 0.0, 0.0], [0.0, -11.586, 0.0], [-5.793, -5.793, 9.642]], "the_16_nearest_atoms_from_the_guest_by_charge_Å": {"+3, not settled": [["Se", 1.42, 1.49, 1.34], ["Se", 1.49, -1.42, -1.33], ["Se", -1.42, -1.49, 1.34], ["Se", -1.49, 1.44, -1.34], ["Ge", -0.09, -2.89, -2.53], ["Ge", -2.9, 0.1, 2.54], ["Ge", 2.9, -0.09, 2.54], ["Ge", 0.09, 2.92, -2.54], ["Ge", -2.92, -2.92, -0.08], ["Ge", 2.9, 2.95, -0.07], ["Ge", 2.94, -2.9, 0.09], ["Ge", -2.93, 2.93, 0.08], ["Se", -1.49, -1.39, -3.67], ["Se", 1.5, 1.41, -3.67], ["Se", 1.4, -1.49, 3.68], ["Se", -1.4, 1.5, 3.68]], "+2, not settled": [["Se", 1.37, 1.47, 1.31], ["Se", -1.4, -1.47, 1.32], ["Se", 1.48, -1.4, -1.37], ["Se", -1.43, 1.46, -1.38], ["Ge", 2.86, -0.04, 2.5], ["Ge", -2.85, 0.12, 2.51], ["Ge", -0.13, -2.9, -2.52], ["Ge", 0.19, 2.98, -2.5], ["Ge", 2.95, -2.83, 0.05], ["Ge", -2.88, 2.91, 0.03], ["Se", -1.49, -1.34, -3.65], ["Ge", -2.98, -2.96, -0.01], ["Se", 1.56, 1.44, -3.65], ["Se", 1.46, -1.46, 3.75], ["Se", -1.43, 1.53, 3.74], ["Ge", 3.05, 3.07, 0.06]], "0, not settled": [["Se", 0.78, 2.26, -0.05], ["Se", -2.33, 0.35, -0.6], ["Se", 0.43, -0.33, 2.38], ["Se", 0.93, -2.42, -0.34], ["Se", 0.77, 0.17, -2.56], ["Ge", 2.48, 1.36, 1.36], ["Ge", 2.59, -1.15, -1.55], ["Ge", -0.81, 1.41, 3.43], ["Se", 3.98, 0.08, -0.17], ["Se", -2.14, -2.63, 2.11], ["Ge", -3.62, 1.71, 0.98], ["Ge", -0.64, -1.3, -3.87], ["Se", -2.06, 2.99, 2.16], ["Ge", -3.65, -1.45, -1.62], ["Se", -2.03, -2.81, -2.64], ["Ge", 2.34, -3.91, 1.12]], "-1, not settled": [["Se", 1.87, -1.06, 0.78], ["Se", -1.46, 1.35, 1.21], ["Se", -1.04, -1.91, -1.06], ["Se", 0.84, 1.71, -1.59], ["Ge", -0.35, 3.05, 0.05], ["Ge", 0.25, -3.33, 0.7], ["Ge", 0.96, -1.36, 3.19], ["Se", -1.56, -1.64, 3.27], ["Se", 1.41, -1.69, -3.4], ["Se", 1.32, 1.1, 3.73], ["Se", -1.66, 1.29, -3.66], ["Se", 1.29, 4.13, 1.32], ["Se", 4.24, 1.27, 1.25], ["Ge", -2.95, -2.94, -2.19], ["Ge", 2.93, 2.79, -2.43], ["Ge", -3.07, 2.74, -2.38]], "-2, not settled": [["Se", 1.72, -1.28, 0.9], ["Se", -1.15, -1.53, -1.34], ["Se", -1.41, 1.45, 1.17], ["Se", 0.83, 1.64, -1.68], ["Ge", -0.39, 3.08, -0.16], ["Ge", 0.07, -3.13, 0.04], ["Ge", 0.66, -1.39, 3.27], ["Se", -1.88, -1.56, 2.95], ["Se", 1.07, 1.08, 3.57], ["Se", 3.94, 1.29, 1.02], ["Se", 1.18, -1.55, -3.81], ["Se", -1.93, 1.34, -3.79], ["Se", 4.05, -1.71, -1.49], ["Se", 1.18, 4.4, 1.0], ["Ge", 2.77, 2.86, -2.64], ["Ge", 2.62, -3.14, -2.72]], "-3, not settled": [["Se", -1.2, -1.64, -1.1], ["Se", 1.85, -1.04, 0.93], ["Se", -1.51, 1.38, 1.18], ["Se", 0.7, 1.7, -1.65], ["Ge", -0.54, 3.07, -0.08], ["Ge", -0.02, -3.16, 0.45], ["Ge", 0.69, -1.32, 3.22], ["Se", -1.89, -1.58, 3.09], ["Se", 1.02, 1.14, 3.72], ["Se", 3.77, 1.17, 0.96], ["Se", 1.05, -1.56, -3.64], ["Se", -2.0, 1.3, -3.76], ["Se", 1.01, 4.34, 1.14], ["Se", 4.0, -1.79, -1.51], ["Ge", 2.68, 2.9, -2.57], ["Ge", 2.43, -3.22, -2.57]]}}}, "notes": {"on all the methods": ["Charges from +3 to −3 were calculated, in a supercell of 48 atoms whose images lie 11.6 Å apart. There, at one mean-value k-point, away from Γ, VASP relaxed 31 defect structures with PBEsol, and then, with r²SCAN+rVV10, the best at each charge that the defect held. A relaxation stops, often at its first step in the second functional, once it is predicted to gain under 4 meV more in the first or 8 meV in the second (16 after its first step), and that gain is counted. One that runs out of steps may have up to 50 meV left. The size correction (after Kumagai and Oba) uses a static permittivity of 9.4 to 10.5 by axis.", "Only its likeliest places were calculated, so a lower one may have been missed.", "A guest that takes a host atom's site, and leaves that atom between the others, can count as this defect too, but the search often misses such forms. The values aren't compared with those of the two as separate defects, which may cost less.", "Only the nearest neighbours are listed, so longer bonds may be left out.", "Every value leaves out spin–orbit coupling, which in r²SCAN+rVV10 narrows the host's gap by 0.06 eV (4%).", "The host was relaxed with its symmetry kept. On a coarser k-mesh that both codes took, VASP's gap with the supercell's PAW files differs from our DFT code's in HSE06 by +0.000 eV (+0.0%), and in DD-RSH-CAM by −0.019 eV (−0.7%).", "DD-RSH-CAM's share of exact exchange comes from the electronic permittivity in r²SCAN, and wasn't made self-consistent. Fitted to the screening in the random-phase approximation on r²SCAN's bands, its inverse range is 1.19 Å⁻¹.", "The search can miss a lower structure. In the quickest 59 settled defects of a random sample, twelve further random starting structures at each charge that they held lowered the least energy at some Fermi level by over 0.1 eV in 8, in r²SCAN's first supercell, and by up to 1.3 eV (26% of that gap). This record's search had no such random structures.", "To scale any error here, 0.1 eV is 4.2% of this crystal's gap in HSE06. The tests and other runs of ours that the methods' notes cite mostly used earlier builds of the programs."], "on r²SCAN+rVV10": ["The band edges are HSE06's, by our DFT code, 2.4 eV apart, with the top placed by VASP. Aligned by the mean electrostatic potential, HSE06's valence-band top lies 0.28 eV below r²SCAN+rVV10's, and its conduction-band bottom 0.29 eV above r²SCAN+rVV10's, whose gap is 1.80 eV with the supercell's settings. Unless it is said below, a deep level stays put while those edges move, so its depth changes by that edge's shift.", "The defect's levels aren't settled, since at a charge of +1 and −1 a rearrangement reached the far half of the cell. Started from the same rearrangement, the perfect supercell gains nothing that matters in PBEsol, so the rearrangement is the defect's own, and reaches too far for this cell.", "The study goes on without counting those runs of the defect, so none of the numbers below is settled.", "At a charge of +3, it has 4 Se at 2.46 Å. At a charge of +2, with one unpaired electron and 47% of the atoms' spin on two Ge and one Se, it has 4 Se at 2.40 to 2.47 Å. At a charge of −1, it has 4 Se at 2.29 to 2.48 Å, and one Ge atom has moved 1.7 Å away from it. At a charge of −2, with one unpaired electron and 73% of the atoms' spin on one Ge and three Se, it has 4 Se at 2.32 to 2.49 Å, and one Ge atom has moved 1.9 Å away from it.", "Formation energy, not settled: 2.71 eV with the Fermi level in mid-gap (−0.67 eV at the valence-band top and 1.48 eV at the conduction-band bottom), under the conditions of growth that favour the defect most, with a chemical potential, counted from the element at 0 K, of −1.85 eV for Al, in equilibrium with solid GeSe from Alexandria and solid Al₂Se₃ from the Materials Project. Where the energy is below zero, the defect would form until it had moved the Fermi level.", "Its luminescence isn't settled, since its levels aren't, so these numbers are only for information. The atoms then move, by 6.5 amu^½ Å in mass-weighted distance, and give 0.38 eV to phonons, so the emission peaks at 0.99 eV. Of that relaxation, 0.07 eV is the correction for the cell's size, mostly for the ions' polarisation beyond it. The motion and its forces are only those within the cell. By the forces that set off that motion, the phonons' mean energy is 15 meV, and so the Huang–Rhys factor is 26. That makes the band 0.17 eV wide at half its height in the cold, and 0.33 eV at 300 K. The two states' parabolas cross 0.65 eV up, which is the classical barrier to capture without light. Any error in HSE06's gap passes into these energies.", "At a charge of +1, −1 and −3 at least one starting structure didn't settle, or moved atoms too far out for this cell, and is left out. At a charge of −2 and −3 even the tetrahedra far from the defect turn, though they keep their bonds, so the energy there depends more than usual on the cell's size. The search stops at a charge of −3, though the defect may have room for more electrons. So a level may be missing, and the formation energy too high where the Fermi level is high. Runs beyond it were made, but some didn't settle or moved atoms too far out for this cell.", "These further numbers aren't settled. States at a charge of +1 and −1 aren't counted, since a rearrangement reached the far half of the cell. If they are counted, then by r²SCAN+rVV10's own states, at +3, +2, +1, 0, −1, −2 and −3, (+3/+1) lies 0.96 eV above the valence-band top, (+1/−1) lies 1.05 eV below the conduction-band bottom and (−1/−3) lies 0.03 eV below the conduction-band bottom. The formation energy in mid-gap is then 2.44 eV, under the conditions of growth that favour the defect most.", "The chemical potentials rest on energies at 0 K in r²SCAN+rVV10, by our DFT code, of the elements, the host and any competing phases, each relaxed within its symmetry and searched for lower magnetic states in small cells. Those phases were picked from lists of known and predicted crystals by earlier calculations and learned potentials' estimates, so one may have been missed. Unmeasured cells that seem to be only the host with a little of the guest weren't counted."], "on HSE06": ["The defect's levels aren't settled, since at a charge of +1 and −1 a rearrangement reached the far half of the cell. Started from the same rearrangement, the perfect supercell gains nothing that matters in PBEsol, so the rearrangement is the defect's own, and reaches too far for this cell. The study goes on without counting those runs of the defect, so none of the numbers below is settled.", "Our DFT code then relaxed the perfect cell and ten of the defect's structures in HSE06, on the same lattice but without dispersion forces. The perfect cell's atoms moved by up to 0.02 Å, which gained 0.05 eV, and the defect's structures were given the same moves beforehand. The valence-band top and the gap of 2.44 eV are HSE06's by our DFT code for the crystal's own cell, whose atoms were relaxed likewise, but on a k-mesh and with its symmetry kept. That widened the gap by 0.07 eV.", "At each structure's end our DFT code searched for a lower electronic state, with the net spin free. The atoms were held in that search, so it can miss a state that is lower only once they have moved. For the states that count it found none more than 0.03 eV lower.", "At a charge of +3, it has 4 Se at 2.46 Å. At a charge of +2, with one unpaired electron and 55% of the atoms' spin on one Ge and two Se, it has 4 Se at 2.36 to 2.47 Å. At a charge of +1, it has 5 Se at 2.41 to 2.70 Å, and 2 Se atoms have moved 0.7 to 0.8 Å towards it. At a charge of 0, with one unpaired electron and 74% of the atoms' spin on one Ge and three Se, it has 5 Se at 2.38 to 2.71 Å, and 2 Se atoms have moved 0.7 to 0.9 Å off their sites. At a charge of −1, it has 4 Se at 2.28 to 2.50 Å, and one Ge atom has moved 1.7 Å away from it.", "The defect's own relaxation in HSE06 gained 0.02 eV at +3, 0.06 eV at +2, 0.02 eV at +1, 0.04 eV at 0, 0.03 eV at −1, 0.05 eV at −2 and 0.05 eV at −3.", "At a charge of +3 the defect can capture an electron from the conduction-band bottom, which frees 1.32 eV. Its luminescence isn't settled, since its levels aren't, so these numbers are only for information. The atoms then move, by 7.3 amu^½ Å in mass-weighted distance, and give 0.47 eV to phonons, so the emission peaks at 0.85 eV. Of that relaxation, 0.07 eV is the correction for the cell's size, mostly for the ions' polarisation beyond it. The motion and its forces are only those within the cell. By the forces that set off that motion, the phonons' mean energy is 17 meV, and so the Huang–Rhys factor is 27. That makes the band 0.21 eV wide at half its height in the cold, and 0.37 eV at 300 K. The two states' parabolas cross 0.39 eV up, which is the classical barrier to capture without light. Any error in HSE06's gap passes into these energies.", "At a charge of +1, −1 and −3 at least one starting structure didn't settle, or moved atoms too far out for this cell, and is left out. At a charge of −2 and −3 even the tetrahedra far from the defect turn, though they keep their bonds, so the energy there depends more than usual on the cell's size. The search stops at a charge of −3, though the defect may have room for more electrons. So a level may be missing where the Fermi level is high. Runs beyond it were made, but some didn't settle or moved atoms too far out for this cell.", "These further numbers aren't settled. States at a charge of +1 and −1 aren't counted, since a rearrangement reached the far half of the cell before the hybrid's own relaxation. If they are counted, then by HSE06's own states, at +3, +2, +1, 0, −1, −2 and −3, (+3/+1) lies 1.09 eV above the valence-band top, and (+1/−1) lies 1.12 eV below the conduction-band bottom."], "on DD-RSH-CAM": ["The defect's levels aren't settled, since at a charge of +1 and −1 a rearrangement reached the far half of the cell. Started from the same rearrangement, the perfect supercell gains nothing that matters in PBEsol, so the rearrangement is the defect's own, and reaches too far for this cell. The study goes on without counting those runs of the defect, so none of the numbers below is settled.", "Our DFT code then relaxed the perfect cell and ten of the defect's structures in DD-RSH-CAM, on the same lattice but without dispersion forces. The perfect cell's atoms moved by up to 0.02 Å, which gained 0.07 eV, and the defect's structures were given the same moves beforehand. The valence-band top and the gap of 2.85 eV are DD-RSH-CAM's by our DFT code for the crystal's own cell, whose atoms were relaxed likewise, but on a k-mesh and with its symmetry kept. That widened the gap by 0.09 eV. DD-RSH-CAM's share of exact exchange falls from 100% at short range to 14% at long range, which is the inverse of the crystal's electronic permittivity, and is half way between at 0.4 Å.", "At each structure's end our DFT code searched for a lower electronic state, with the net spin free. The atoms were held in that search, so it can miss a state that is lower only once they have moved. For the states that count it found none more than 0.03 eV lower.", "At a charge of +3, it has 4 Se at 2.45 Å. At a charge of +2, with one unpaired electron and 55% of the atoms' spin on one Ge and two Se, it has 4 Se at 2.37 to 2.48 Å. At a charge of +1, it has 5 Se at 2.41 to 2.70 Å, and 2 Se atoms have moved 0.7 to 0.8 Å towards it. At a charge of 0, with one unpaired electron and 75% of the atoms' spin on one Ge and three Se, it has 5 Se at 2.38 to 2.71 Å, and 2 Se atoms have moved 0.7 to 0.9 Å off their sites. At a charge of −1, it has 4 Se at 2.28 to 2.49 Å, and one Ge atom has moved 1.7 Å away from it.", "The defect's own relaxation in DD-RSH-CAM gained 0.01 eV at +3, 0.06 eV at +2, 0.03 eV at +1, 0.05 eV at 0, 0.03 eV at −1, 0.05 eV at −2 and 0.07 eV at −3.", "At a charge of +3 the defect can capture an electron from the conduction-band bottom, which frees 1.48 eV. Its luminescence isn't settled, since a carrier has a wide orbital, which in so small a cell gains too much by exchange with itself, so these numbers are only for information. The atoms then move, by 7.3 amu^½ Å in mass-weighted distance, and give 0.48 eV to phonons, so the emission peaks at 1.00 eV. Of that relaxation, 0.06 eV is the correction for the cell's size, mostly for the ions' polarisation beyond it. The motion and its forces are only those within the cell. By the forces that set off that motion, the phonons' mean energy is 17 meV, and so the Huang–Rhys factor is 28. That makes the band 0.21 eV wide at half its height in the cold, and 0.38 eV at 300 K. The two states' parabolas cross 0.52 eV up, which is the classical barrier to capture without light. Any error in DD-RSH-CAM's gap passes into these energies.", "At a charge of +1, −1 and −3 at least one starting structure didn't settle, or moved atoms too far out for this cell, and is left out. At a charge of −2 and −3 even the tetrahedra far from the defect turn, though they keep their bonds, so the energy there depends more than usual on the cell's size. The search stops at a charge of −3, though the defect may have room for more electrons. So a level may be missing where the Fermi level is high. Runs beyond it were made, but some didn't settle or moved atoms too far out for this cell.", "These further numbers aren't settled. States at a charge of +1 and −1 aren't counted, since a rearrangement reached the far half of the cell before the hybrid's own relaxation. If they are counted, then by DD-RSH-CAM's own states, at +3, +2, +1, 0, −1, −2 and −3, (+3/+1) lies 1.35 eV above the valence-band top, (+1/−1) lies 1.27 eV below the conduction-band bottom and (−1/−3) lies 0.13 eV below the conduction-band bottom."]}, "run_times": ["HSE06 single point, with a search for lower states, in our DFT code, 2 runs (48 to 49 atoms): 182 to 238 s each on 8 vCPUs (AMD EPYC).", "HSE06 relaxation, with a search for lower states, in our DFT code, 13 runs (48 to 49 atoms): 115 to 1,482 s each on 8 vCPUs (AMD EPYC, Intel Xeon).", "HSE06 band edges of the host in our DFT code (6 atoms): 10 s on 16 vCPUs (AMD EPYC).", "HSE06 relaxation of the host's own cell in our DFT code (6 atoms): 11 s on 8 vCPUs (AMD EPYC).", "HSE06 band edges of the host in our DFT code (6 atoms): 81 s on 8 vCPUs (Intel Xeon).", "DD-RSH-CAM single point, with a search for lower states, in our DFT code, 2 runs (48 to 49 atoms): 235 to 440 s each on 8 vCPUs (AMD EPYC).", "DD-RSH-CAM relaxation, with a search for lower states, in our DFT code, 12 runs (48 to 49 atoms): 191 to 2,099 s each on 8 vCPUs (AMD EPYC, Intel Xeon).", "DD-RSH-CAM band edges of the host in our DFT code (6 atoms): 13 s on 16 vCPUs (AMD EPYC).", "DD-RSH-CAM relaxation of the host's own cell in our DFT code (6 atoms): 17 s on 8 vCPUs (AMD EPYC).", "DD-RSH-CAM band edges of the host in our DFT code (6 atoms): 32 s on 8 vCPUs (Intel Xeon)."]}